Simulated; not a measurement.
{"formula": "CaMgSi", "space_group": "Pnma", "property": "sound speeds, the Debye temperature, and rough estimates of the thermal conductivity", "method": {"name": "Christoffel's equation for sound, starting from the crystal as relaxed in AM05", "program": "VASP 6.6.1", "run_in": "AM05", "by_quantity": ["Debye temperature, longitudinal speed of sound, transverse speed of sound: AM05, from the elastic constants"], "in_general": "The elastic constants, from strained cells in the ground state's own method, give the speeds and the Debye temperature. Cahill's model gives the conductivity of a glass, and Slack's formula a rough one for the crystal, with no scattering calculated and the anharmonicity guessed from Poisson's ratio. In our test on 51 measured crystals, with r²SCAN's elastic constants, Slack's was typically off by a factor of 2.6, either way. The ground state's own program gives the stresses. Our own scripts fit the elastic constants to them, and apply the published formulas."}, "values": {"longitudinal_sound_speed_of_a_polycrystal_in_km/s": 6.88, "shear_sound_speed_of_a_polycrystal_in_km/s": 4.27, "Debye_mean_of_the_sound_speeds_in_km/s": 4.7, "highest_sound_speed_in_any_direction_in_km/s": 7.3, "lowest_sound_speed_in_any_direction_in_km/s": 3.73, "acoustic_impedance_of_a_polycrystal_in_MRayl": 15.8, "Debye_temperature_from_the_elastic_constants_in_K": 497, "least_lattice_thermal_conductivity_at_300_K_by_Cahill's_model_in_W/(m_K)": 0.93, "lattice_thermal_conductivity_at_300_K_by_Slack's_formula_in_W/(m_K)": null}, "structure": {"cell": {"a": 7.39, "b": 4.402, "c": 8.235}, "sites": [["Ca", "4c", 0.0187, 0.25, 0.1816], ["Mg", "4c", 0.1453, 0.25, 0.5636], ["Si", "4c", 0.2691, 0.25, 0.8843]], "relaxed_in": "AM05", "starting_structure": "a measured one from the Crystallography Open Database"}, "notes_on_the_results": {"notes": ["Sound, from the elastic constants by VASP's AM05: in a polycrystal 6.88 km/s lengthwise and 4.27 in shear, from a bulk modulus of 52.8 GPa, a shear modulus of 41.9 GPa and a density of 2.29 g/cm³. Its acoustic impedance is 15.8 MRayl.", "The three waves' speeds in km/s are 6.83, 4.43 and 4.19 along a; 7.00, 4.71 and 4.43 along b; 6.33, 4.71 and 4.19 along c. Over all directions they range from 3.73 to 7.30.", "Debye temperature: 497 K, from a mean speed of 4.70 km/s, which is over the single crystal's directions and weights the slowest waves most.", "Cahill's model gives 0.93 W/(m K) at 300 K for the conductivity that its lattice would have as a glass, which is roughly the least that it could have.", "In AM05 it is a metal, whose electrons carry and scatter heat, so Slack's estimate is left out."]}, "run_times": {"this_calculation": ["The learned potential PET-OMat, finite-difference Hessian to precondition DFT's relaxation, 6 runs (12 atoms): 7 to 8 s each on 4 vCPUs (Intel Xeon), summing to 46 s.", "VASP, AM05 relaxation in a fixed cell for the elastic constants, 6 runs (12 atoms, 728 k-points): from 11 min (2 steps) to 20 min (3 steps) on 16 vCPUs (AMD EPYC), summing to 99 min.", "Together these used 26 vCPU-hours."]}}